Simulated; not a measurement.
{"formula": "Sc3BiSb2", "space_group": "C2/c", "property": "Bader charges", "method": {"name": "r²SCAN+rVV10, with Bader's analysis of the density", "program": "our DFT code", "known_error": "In our tests on over 100 crystals, our DFT code's and VASP's mean charges of an element differed by 0.01 e in the median, and by about 0.3 e at most, in perchlorates, where our DFT code's match a calculation with all the electrons."}, "notes": ["A Bader charge is not an oxidation state: in a salt it's usually smaller, and in an alloy it also counts how the atoms share the space.", "Our own script averages the atoms' charges, and gives any maximum of the density on a bond between two like atoms of a non-metal or metalloid to those atoms.", "Electrons between the atoms, as in an electride, count as an atom's unless the density has a maximum there.", "The values leave out spin–orbit coupling."], "values": {"mean_charges_e": {"Sc": 1.57, "Bi": -1.48, "Sb": -1.61}, "mean_basin_volumes_Å3": {"Sc": 12.4, "Bi": 39.5, "Sb": 38.8}}, "structure": {"cell": {"a": 7.229, "b": 12.51, "c": 7.23, "beta": 109.45}, "sites": [["Sc", "4c", 0.25, 0.25, 0], ["Sc", "8f", 0.2431, 0.0854, 0.4982], ["Bi", "4e", 0, 0.5816, 0.25], ["Sb", "4e", 0, 0.2519, 0.25], ["Sb", "4e", 0, 0.9164, 0.25]], "relaxed_in": "r²SCAN+rVV10", "starting_structure": "a calculated one from the Alexandria database"}, "ground_state": {"method": "r²SCAN+rVV10", "program": "our DFT code", "energy_above_hull_meV_per_atom": 5, "magnetic_order": "none"}, "run_times": {"this_property": ["Our DFT code, r²SCAN+rVV10 single point with Bader charges (12 atoms, 288 k-points): 18 s on 16 vCPUs (AMD EPYC)."]}}